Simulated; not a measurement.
{"formula": "La3YV4O16", "space_group": "C222", "property": "dielectric response", "method": {"name": "r²SCAN perturbation theory, at 0 K", "program": "dft", "known_error": "In our tests against measurements, in r²SCAN, electronic permittivities under 5, in transition metals' compounds, were typically 10% off (4 crystals), and static ones under 20 were 4% off (85, mostly measured at room temperature)."}, "notes": ["The indices and the reflectance, at normal incidence, hold well below the gap and above the vibrations, and the polarisability is by Clausius and Mossotti's relation. A single permittivity is a mean over directions, and the single index and the reflectance follow from the mean electronic permittivity. The principal indices are listed lowest first, and the birefringence is their spread.", "Tensors have x along a and y in the plane of a and b, and a Born tensor is that of the atom at its site's listed position, with a row for each direction of the field. An element's sites are numbered in the structure's order.", "The listed frequencies are harmonic, at Γ and transverse, with each degenerate set given once. Stability away from Γ wasn't calculated.", "The static permittivity is for a cell that keeps its shape, so it leaves out any part from a piezoelectric strain.", "The remaining notes are on the crystal's structure and ground state.", "In our tests on thirteen oxides of pentavalent V, the gap in r²SCAN was from 13% narrower than the measured one to 30% wider, and more often wider."], "values": {"static_permittivity": 12.1, "electronic_permittivity": 3.93, "ionic_permittivity": 8.12, "refractive_index": 1.98, "principal_refractive_indices": [1.911, 1.916, 2.115], "birefringence": 0.203, "reflectance_below_the_gap": 0.109, "electronic_polarisability_Å3_per_formula_unit": 41.7, "static_permittivity_tensor": [[15.6, 0, 0], [0, 10.3, 0], [0, 0, 10.3]], "electronic_permittivity_tensor": [[4.47, 0, 0], [0, 3.65, 0], [0, 0, 3.67]], "born_charges_e": [{"site": "La1", "mean": 4.63, "tensor": [[5.41, 0, 0], [0, 4.11, 0], [0, 0, 4.37]]}, {"site": "La2", "mean": 4.63, "tensor": [[5.19, 0.2, 0], [0.06, 4.33, 0], [0, 0, 4.37]]}, {"site": "Y", "mean": 4.43, "tensor": [[4.93, 0, 0], [0, 4.26, 0], [0, 0, 4.09]]}, {"site": "V1", "mean": 3.83, "tensor": [[4.91, 0, 0], [0, 3.26, 0], [0, 0, 3.31]]}, {"site": "V2", "mean": 3.96, "tensor": [[5.05, 0, 0], [0, 3.43, 0], [0, 0, 3.4]]}, {"site": "V3", "mean": 3.76, "tensor": [[4.64, 0.03, 0], [0.01, 3.31, 0], [0, 0, 3.31]]}, {"site": "O1", "mean": -2.08, "tensor": [[-2.51, -0.81, 0.87], [-0.79, -1.83, 1.15], [0.8, 1.12, -1.92]]}, {"site": "O2", "mean": -2.07, "tensor": [[-2.46, 0.83, -0.78], [0.81, -1.91, 1.1], [-0.81, 1.12, -1.84]]}, {"site": "O3", "mean": -2.12, "tensor": [[-2.57, 0.85, -0.85], [0.79, -1.86, 1.14], [-0.81, 1.16, -1.92]]}, {"site": "O4", "mean": -2.13, "tensor": [[-2.45, -0.92, 0.92], [-0.91, -1.99, 1.2], [0.89, 1.17, -1.95]]}], "infrared_active_frequencies_cm-1": [80, 83, 84, 112, 112, 116, 120, 126, 132, 137, 143, 148, 148, 148, 152, 162, 165, 178, 187, 190, 222, 228, 230, 230, 241, 241, 243, 247, 253, 256, 301, 302, 304, 328, 329, 338, 374, 374, 421, 436, 444, 458, 477, 775, 777, 789, 793, 797, 807, 807, 810, 815, 816, 864, 895], "permittivity_that_each_adds": [0.0, 0.0, 0.0, 0.01, 0.0, 0.0, 0.04, 0.01, 0.03, 0.11, 0.4, 0.12, 0.01, 0.0, 0.0, 1.1, 0.0, 0.91, 1.38, 0.23, 0.02, 1.35, 0.04, 0.01, 0.11, 0.3, 0.0, 0.07, 0.23, 0.15, 0.0, 0.0, 0.0, 0.0, 0.0, 0.0, 0.0, 0.0, 0.0, 0.03, 0.0, 0.0, 0.0, 0.42, 0.45, 0.07, 0.03, 0.18, 0.27, 0.0, 0.0, 0.0, 0.0, 0.0, 0.0], "other_optical_frequencies_cm-1": [138, 176, 248, 265, 294, 335, 341, 375, 420, 448, 870, 875, 890, 899], "highest_polar_longitudinal_frequency_cm-1": 947}, "structure": {"cell": {"a": 6.484, "b": 10.388, "c": 10.491}, "sites": [["La", "2a", 0, 0, 0], ["La", "4k", 0.25, 0.25, 0.2551], ["Y", "2c", 0.5, 0, 0.5], ["V", "2b", 0, 0.5, 0], ["V", "2d", 0, 0, 0.5], ["V", "4k", 0.25, 0.25, 0.7393], ["O", "8l", 0.085, 0.1609, 0.8305], ["O", "8l", 0.0845, 0.3429, 0.6507], ["O", "8l", 0.1677, 0.4101, 0.0885], ["O", "8l", 0.1732, 0.0874, 0.4128]], "relaxed_in": "r²SCAN", "starting_structure": "a guess, made by putting other elements into another crystal's structure, and relaxing or resizing it with learned potentials"}, "ground_state": {"method": "r²SCAN", "program": "dft", "energy_above_hull_meV_per_atom": 8, "magnetic_order": "none"}, "notes_on_the_results": {"notes": ["Of the 8.12 that the ions add to the mean permittivity, 1.38 comes from the vibration at 187 cm⁻¹ (kinetic energy 49% O, 33% Y and 13% V), 1.35 from that at 228 cm⁻¹ (48% O, 38% La and 14% V) and 1.10 from that at 162 cm⁻¹ (42% O, 29% V and 26% La). The lowest vibration that adds 0.1 or more is at 137 cm⁻¹ (35% O, 31% La, 21% Y and 14% V), and adds 0.11. The polar vibrations' mean frequency, weighted by what each adds and taken over inverse squares, is 204 cm⁻¹.", "The lowest optical vibration's kinetic energy is 60% La, 20% O and 19% V, and the highest one's 95% O."]}, "run_times": {"this_property": ["r²SCAN DFPT Γ-point phonons, permittivity and Born charges with their ground state (24 atoms, 32 k-points, further k-points of its own for the field's response): 90 s on 16 vCPUs (Intel Xeon)."]}}